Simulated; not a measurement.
{"formula": "Ca12Ni6Ga", "space_group": "Im-3", "property": "electric field gradients and quadrupole couplings", "method": {"name": "r²SCAN", "program": "our DFT code", "known_error": "In our tests on 74 crystals, none a known magnet or with a U, 83 quadrupole couplings lay typically 10% from the measured ones, but small ones can be far off, and in four salts with nearly degenerate d orbitals Fe's Mössbauer splittings were mostly 1.6 to 3 times too large."}, "notes": ["The gradients are for atoms at rest. Vzz is the tensor's principal value of largest size. A coupling is the size of eQVzz/h, for the isotope's tabulated quadrupole moment Q (Stone, IAEA, INDC(NDS)-0833, 2021).", "The gradient at Ni is less sure than the known error says. In our repeats of gradients over 0.3 × 10²¹ V/m² that passed our other checks, our DFT code's and VASP's sizes differed by over a quarter at 17 of 48 sites of Ni and 12 of 44 of Ir, against 4% of all others.", "The gradients are those of the magnetic state, whose order, uneven filling of the orbitals or slight distortion can give a site a gradient or an asymmetry that the structure's symmetry forbids. Where it makes a site's atoms differ, the largest is given. An NQR line leaves out the hyperfine field of that order, which would split it.", "The remaining notes are on the crystal's structure and ground state.", "r²SCAN can give a metal moments that are too large, or that the real one lacks, and can choose the wrong order."], "caution": "Some of these results are doubtful; see the notes after them.", "structure": {"cell": {"a": 10.025}, "sites": [["Ca", "24g", 0, 0.184, 0.3043], ["Ni", "12e", 0.1115, 0, 0.5], ["Ga", "2a", 0, 0, 0]], "relaxed_in": "r²SCAN", "starting_structure": "a calculated one from the Alexandria database"}, "values": {"sites": {"Ca": {"Vzz_1e21_V_per_m2": 1.99, "asymmetry": 0.2, "Vzz_axis": "along ⟨100⟩", "isotope": "43Ca", "quadrupole_coupling_size_MHz": 1.96, "highest_NQR_line_MHz": 0.418}, "Ni": {"Vzz_1e21_V_per_m2": 1.87, "asymmetry": 0.33, "isotope": "61Ni", "quadrupole_coupling_size_MHz": 7.34, "highest_NQR_line_MHz": 3.74}, "Ga": {"Vzz_1e21_V_per_m2": 0.0}}}, "ground_state": {"method": "r²SCAN", "program": "our DFT code", "energy_above_hull_meV_per_atom": 92, "magnetic_order": "ferromagnetic"}, "notes_on_the_results": {"notes": ["At Ni, a coarser mesh of k-points may change the gradient by up to a quarter, or by 0.04 × 10²¹ V/m² where it is small."]}, "run_times": {"this_property": ["Our DFT code, r²SCAN single point with electric field gradients, 2 runs (19 atoms, spin-polarised): 42 s (6×6×6 k-mesh) and 2.9 min (8×8×8 k-mesh) on 16 vCPUs (Intel Xeon)."]}}